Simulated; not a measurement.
{"formula": "Tl3Bi3PaSe8", "space_group": "R-3m", "property": "orbital make-up of the electronic states", "method": {"name": "r²SCAN+rVV10, with Löwdin's projections of the states", "program": "our DFT code", "known_error": "In our tests on 61 crystals, our DFT code and VASP agreed within 0.05 eV on a centre and 1 point on a share nine times in ten, but another choice of orbitals often changes a share by 10 to 60% of itself, and typically moves a centre by 0.1 eV, or by 0.3 for an early metal's d and 0.7 for a metal's p."}, "notes": ["Our DFT code projects the states on free atoms' orbitals, made orthogonal by Löwdin's method, and our own script averages over energy, so counts and shares are approximate.", "A shell's centre is the mean energy of the middle 80% of its filled states, over all its element's atoms, and its marks are the means around their 10% and 90% points. Its count includes its share of the bonds, so a formally empty shell has one too.", "Energies are from the valence-band top, and states are counted down to −12 eV, or −17 for Tl 6s, Tl 6p, Bi 6s, Bi 6p, Pa 6d and Se 4p. A shell may have gaps between its marks, so its centre is a mean and needn't be a level. Weight in a distant band can pull a mark far out, and the centre too.", "In reality the 5f states of Pa are much changed by spin–orbit coupling and by correlation, which are left out, so their figures are only a rough guide.", "The shares of the highest filled and the lowest empty state are means over any states that are degenerate with them. Those within 0.3 eV can differ, since a flatter band nearby can outweigh that state.", "The rest of the states lies in shells that aren't named, such as most elements' outer s, or in no orbital, as between the atoms. Most metals' empty p shells aren't projected on, so their neighbours' counts and shares take in part of that weight.", "The d shell of Pa is wide enough to take in part of the neighbours' states, so its weight in the filled states can be too high.", "These states are calculated without spin–orbit coupling, which would split Bi 6p, Se 4p and Tl 6p, and could mix or swap the make-up of the band edges.", "The remaining notes are on the crystal's structure and ground state.", "Few compounds of Pa have been made, so a missing competing phase is likelier than usual.", "A partly filled 5f shell has several states in r²SCAN, and a calculation can end in one that is up to 0.1 eV per atom above the lowest, with another gap and another ranking of the magnetic orders.", "r²SCAN puts the filled 5f levels of protactinium too high and the empty ones too low, so the real gap may be much wider than r²SCAN's.", "With spin–orbit coupling a gap in r²SCAN+rVV10 is usually too narrow, so it needn't be nearer the real one than the gap without.", "r²SCAN+rVV10 can choose the wrong magnetic order, or give one to a crystal that really has none."], "caution": "The crystal's structure or ground state is in some doubt; see the notes after the results.", "values": {"filled_shells": {"Tl 6s": {"electrons_per_atom": 1.9, "centre_eV": -5.48, "lower_mark_eV": -6.7, "upper_mark_eV": -1.7}, "Tl 6p": {"electrons_per_atom": 1.0, "centre_eV": null, "lower_mark_eV": null, "upper_mark_eV": -2.2}, "Bi 6s": {"electrons_per_atom": 2.0, "centre_eV": -11.23, "lower_mark_eV": -14.4, "upper_mark_eV": -4.5}, "Bi 6p": {"electrons_per_atom": 2.3, "centre_eV": null, "lower_mark_eV": null, "upper_mark_eV": -3.1}, "Pa 6d": {"electrons_per_atom": 2.4, "centre_eV": null, "lower_mark_eV": null, "upper_mark_eV": -2.0}, "Pa 5f": {"electrons_per_atom": 1.8, "centre_eV": -1.0, "lower_mark_eV": -3.0, "upper_mark_eV": 0.0}, "Se 4p": {"electrons_per_atom": 4.5, "centre_eV": -3.15, "lower_mark_eV": -5.5, "upper_mark_eV": -1.8}}, "shares_within_0.3_eV_of_the_valence_band_top_percent": {"Pa 5f": 94, "Tl 6p": 2, "Bi 6p": 1, "Se 4p": 1, "the rest": 1}, "shares_within_0.3_eV_of_the_conduction_band_bottom_percent": {"Tl 6p": 32, "Bi 6p": 25, "Pa 5f": 21, "Se 4p": 8, "Tl 6s": 1, "the rest": 13}, "shares_of_the_highest_filled_state_percent": {"Pa 5f": 99}, "shares_of_the_lowest_empty_state_percent": {"Pa 5f": 44, "Tl 6p": 26, "Bi 6p": 17, "Se 4p": 4, "the rest": 10}}, "structure": {"cell": {"a": 8.429, "c": 22.819}, "sites": [["Tl", "9d", 0.5, 0, 0.5], ["Bi", "9e", 0.5, 0, 0], ["Pa", "3a", 0, 0, 0], ["Se", "6c", 0, 0, 0.2604], ["Se", "18h", 0.1633, 0.8367, 0.0711]], "relaxed_in": "r²SCAN+rVV10", "starting_structure": "a calculated one from the Alexandria database"}, "ground_state": {"method": "r²SCAN+rVV10", "program": "our DFT code", "energy_above_hull_meV_per_atom": 21, "magnetic_order": "antiferromagnetic"}, "notes_on_the_results": {"notes": ["Part of Tl 6p lies far down, among the s bands, which pull its lower mark down to −13.8 eV, and can pull its centre too, which comes out at −5.28 eV, so neither is given as a value.", "Part of Bi 6p lies far down, among the s bands, which pull its lower mark down to −11.4 eV, and can pull its centre too, which comes out at −4.84 eV, so neither is given as a value.", "Part of Pa 6d lies far down, among the s bands, which pull its lower mark down to −13.6 eV, and can pull its centre too, which comes out at −4.99 eV, so neither is given as a value.", "The remaining notes are on the crystal's structure and ground state.", "The ground state's moments on protactinium are the spins alone, without the orbital moments that spin–orbit coupling brings. The real moments on protactinium, and their order, may be quite different, or they may vanish."]}, "run_times": {"this_property": ["Our DFT code, r²SCAN+rVV10 single point with density of states (30 atoms, 48 k-points, 245-point k-mesh for the density of states, spin-polarised): 24 min on 16 vCPUs (Intel Xeon)."]}}